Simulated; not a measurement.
{"formula": "Au5In2Ge2", "space_group": "C2/m", "property": "relaxed structure and formation energy", "method": {"name": "r²SCAN", "program": "dft", "known_error": "On alloys and other crystals with few anions or none in our tests, it missed measured formation enthalpies by 0.05 eV per atom and volumes by 1.5% on average. Its competing phases and elements may have used any of our builds. Put on one zero, their energies agreed within 0.13 meV per atom in nine of ten, but about one magnetic run in fifty ended in another state."}, "notes": ["The values with spin–orbit coupling rest on a further run, with no atom moved. All the others leave it out.", "The hull is built from a list of measured and predicted phases of these elements, in the same method. Most of those were relaxed by a learned potential and then loosely by DFT, which in a few left the potential's cell as it was.", "In our tests the cohesive energies of 22 transition metals missed by 0.4 eV per atom on average, and a compound carries its elements' errors in proportion.", "The states at the Fermi level are averaged over about 0.1 eV.", "A label such as Au1 counts that element's sites, in the structure's order.", "The formation energy is relative to fcc Au, tetragonal In and diamond Ge.", "Our list of phases has no other structure of this formula, so none was compared."], "structure": {"cell": {"a": 13.338, "b": 4.171, "c": 8.378, "beta": 124.82}, "sites": [["Au", "2a", 0, 0, 0], ["Au", "4i", 0.0852, 0, 0.7504], ["Au", "4i", 0.3953, 0, 0.6913], ["In", "4i", 0.3393, 0, 0.9767], ["Ge", "4i", 0.1575, 0, 0.5254]], "relaxed_in": "r²SCAN", "before_relaxation": {"source": "a calculated one from the Alexandria database", "space_group": "C2/m", "cell": {"a": 13.643, "b": 4.43, "c": 8.105, "beta": 125.27}, "sites": [["Au", "2a", 0, 0, 0], ["Au", "4i", 0.0841, 0, 0.7336], ["Au", "4i", 0.4, 0, 0.7051], ["In", "4i", 0.3401, 0, 0.9951], ["Ge", "4i", 0.1614, 0, 0.5057]]}}, "values": {"formation_energy_eV_per_atom": -0.046, "energy_above_hull_meV_per_atom": 80, "cohesive_energy_eV_per_atom": 3.34, "band_gap_eV": 0.0, "states_at_fermi_level_per_eV_per_atom": 0.34, "unenhanced_sommerfeld_coefficient_mJ_per_K2_per_mol_of_atoms": 0.8, "density_g_per_cm3": 11.8, "volume_Å3_per_atom": 21.26, "magnetic_order": "none", "formation_energy_with_spin_orbit_eV_per_atom": -0.054, "band_gap_with_spin_orbit_eV": 0.0, "states_at_fermi_level_with_spin_orbit_per_eV_per_atom": 0.33, "dimensions_of_bonding": 3, "is_polar": false, "nearest_neighbours_Å": {"Au–Ge": 2.56, "Au–In": 2.78, "Au–Au": 2.89}, "neighbours": {"Au1": "6 Au (2 at 2.89 and 4 at 2.98 Å) and 4 In at 2.92 Å", "Au2": "2 Ge at 2.56 and 2.70 Å, 3 In (1 at 2.78 and 2 at 2.82 Å) and 3 Au (1 at 2.89 and 2 at 3.09 Å)", "Au3": "3 Ge (2 at 2.58 and 1 at 2.64 Å), 2 In at 2.88 and 3.00 Å and 4 Au (2 at 2.98 and 2 at 3.09 Å)", "In": "7 Au at 2.78 to 3.00 Å, 1 Ge at 3.12 Å and 2 In at 3.35 Å", "Ge": "5 Au at 2.56 to 2.70 Å and 1 In at 3.12 Å"}, "shortest_distances_of_other_pairs_Å": {"Ge–Ge": 3.44}, "lowest_mixture_of_other_formulas": [{"formula": "Au10In3", "space_group": "P6_3/m", "share_of_atoms": 0.619, "formation_energy_eV_per_atom": -0.131, "structure_is_from": "the Materials Project"}, {"formula": "Ge", "share_of_atoms": 0.222}, {"formula": "AuIn", "space_group": "Cmcm", "share_of_atoms": 0.159, "formation_energy_eV_per_atom": -0.28, "structure_is_from": "our own calculations"}], "energy_above_that_mixture_meV_per_atom": 80}, "notes_on_the_results": {"notes": ["DFT reaches this structure both by itself and after a learned potential has taken the relaxation's first steps. No distortion of lower symmetry was looked for, except any that an order of spins or orbitals brings, so the crystal may be unstable against one.", "No lower state came from starting with parallel or opposed spins."]}, "run_times": {"relaxation_and_ground_state": ["The learned potential PET-MAD, first guess at the structure, which DFT may not use (9 atoms): 16 s on 4 vCPUs (Intel Xeon).", "r²SCAN single point, 6 runs (9 atoms): from 15 s (45 k-points, spin-polarised) to 18 s (240 k-points, light settings) on 4 vCPUs (AMD EPYC), summing to 99 s.", "r²SCAN single point, 9 runs: from 7 s (9 atoms, 192 k-points, spin-polarised, light settings) to 25 s (18 atoms, 96 k-points, spin-polarised, light settings) on 16 vCPUs (AMD EPYC), summing to 2.3 min.", "r²SCAN relaxation, 3 runs (9 atoms): from 16 s (225 k-points, 7 steps) to 27 s (480 k-points, 7 steps) on 16 vCPUs (AMD EPYC), summing to 64 s.", "r²SCAN relaxation (9 atoms, 72 k-points, 5 steps): 20 s on 4 vCPUs (AMD EPYC).", "r²SCAN single point with band energies (9 atoms, 240 k-points, bands at 315 k-points): 18 s on 16 vCPUs (AMD EPYC).", "r²SCAN single point with density of states (9 atoms, 108 k-points, 864-point k-mesh for the density of states): 11 s on 16 vCPUs (AMD EPYC).", "r²SCAN+SOC single point with density of states (9 atoms, 108 k-points, 864-point k-mesh for the density of states): 40 s on 16 vCPUs (AMD EPYC).", "Together these used 81 vCPU-minutes."]}}